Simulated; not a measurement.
{"formula": "Nb6ZnSn", "space_group": "Cmmm", "property": "plasma frequency and Fermi velocity", "method": {"name": "r²SCAN", "program": "The DFT code and BoltzTraP2 26.3.1", "known_error": "In our tests on 28 metals, its plasma frequencies missed the measured ones by 13% in the median and were mostly too high, most of all in the magnets Fe and FeSn, at 1.7 and 2.6 times the measured."}, "notes": ["BoltzTraP2 interpolated the bands from 1700 irreducible k-points. The sums over the Fermi surface are at 300 K, without spin–orbit coupling. The plasma frequency is Drude's, unscreened. All electrons are taken to have one mean free path λ, which isn't calculated. Correlations that make electrons heavier are left out."], "values": {"plasma_frequency_eV": 3.77, "rms_fermi_velocity_1e5_m_per_s": 3.89, "resistivity_times_mean_free_path_1e-16_ohm_m2": 15.1, "lowest_plasma_frequency_eV": 3.2, "highest_plasma_frequency_eV": 4.49, "resistivity_times_mean_free_path_along_best_axis_1e-16_ohm_m2": 10.9, "resistivity_times_mean_free_path_along_worst_axis_1e-16_ohm_m2": 20.3}, "structure": {"cell": {"a": 7.167, "b": 8.92, "c": 4.466}, "sites": [["Nb", "4e", 0.25, 0.25, 0], ["Nb", "4h", 0.2338, 0, 0.5], ["Nb", "4j", 0, 0.2527, 0.5], ["Zn", "2a", 0, 0, 0], ["Sn", "2b", 0.5, 0, 0]], "relaxed_in": "r²SCAN", "starting_structure": "a calculated one from the Alexandria database"}, "ground_state": {"method": "r²SCAN", "program": "dft", "energy_above_hull_meV_per_atom": 54, "magnetic_order": "none"}, "notes_on_the_results": {"notes": ["The plasma frequency is 4.49 eV along a, 3.50 along b and 3.20 along c, with a root mean square of 3.77. On their own k-mesh, these sums have 0.64 states per eV and atom at the Fermi level.", "The resistivity times λ is 10.9 × 10⁻¹⁶ Ω m² along a, 17.5 along b and 20.3 along c, with a harmonic mean of 15.1."]}, "run_times": {"this_property": ["r²SCAN single point with band energies (8 atoms, 336 k-points, bands at 97 k-points): 17 s on 4 vCPUs (AMD EPYC).", "r²SCAN single point with band energies, 6 runs (8 atoms, 336 k-points): from 10 s (bands at 250 k-points) to 29 s (bands at 1,700 k-points) on 16 vCPUs (AMD EPYC), summing to 92 s.", "BoltzTraP2, band interpolation and Boltzmann transport, 4 runs (8 atoms, 7 bands): from 3 s (97 irreducible k-points) to 15 s (1,700 irreducible k-points) on 4 vCPUs (AMD EPYC), summing to 25 s.", "Together these used 27 vCPU-minutes."]}}